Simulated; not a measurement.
{"formula": "MgFeGeO4", "space_group": "Imma", "property": "altermagnetism and spin splitting", "method": {"name": "r²SCAN+U (U = 2.5 eV on Fe)", "program": "dft", "known_error": "Its classing of a given order agreed with a second analysis for all 137 antiferromagnets in our tests, so it is as sure as the calculated order and structure."}, "notes": ["These values belong to the calculated collinear order, which may well not be the real one, and another order would have others.", "The remaining notes are on the crystal's structure and ground state.", "In our tests on oxides, the gap in r²SCAN with a U missed measured ones by 0.5 eV on average, and was about as often too wide as too narrow.", "r²SCAN+U can choose the wrong magnetic order, or give one to a crystal that really has none."], "values": {"is_altermagnet": false, "largest_spin_moment_within_a_sphere_μB": 3.47, "best_other_order_less_best_altermagnet_meV_per_magnetic_atom": -6.4}, "structure": {"cell": {"a": 5.823, "b": 5.966, "c": 8.368}, "sites": [["Mg", "4a", 0, 0, 0], ["Fe", "4c", 0.25, 0.25, 0.25], ["Ge", "4e", 0, 0.25, 0.6248], ["O", "8h", 0, 0.0079, 0.7492], ["O", "8i", 0.2498, 0.25, 0.9971]], "relaxed_in": "r²SCAN+U (U = 2.5 eV on Fe)", "starting_structure": "a calculated one from the Alexandria database"}, "ground_state": {"method": "r²SCAN+U", "program": "dft", "energy_above_hull_meV_per_atom": 0, "magnetic_order": "antiferromagnetic"}, "notes_on_the_results": {"notes": ["In the calculated order, spins are opposed in all of the Fe–Fe pairs at 2.91 Å. The real crystal's pattern can be another.", "It isn't an altermagnet, since a translation takes one spin's atoms to the other's, which makes the two spins' bands the same at every k-point. Of the orders that were searched, the best altermagnet lies 6.4 meV per Fe higher. That compares the best order of each sort on the structure and k-points of the search's rougher runs, and so leaves out what each gains by relaxing."]}}